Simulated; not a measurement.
{"formula": "WMnCo2", "space_group": "P4/mmm", "property": "Bader charges", "method": {"name": "r²SCAN, with Bader's analysis of the density", "program": "our DFT code", "known_error": "In our tests on over 100 crystals, our DFT code's and VASP's mean charges of an element differed by 0.01 e in the median, and by about 0.3 e at most, in perchlorates, where our DFT code's match a calculation with all the electrons."}, "notes": ["A Bader charge is not an oxidation state: in a salt it's usually smaller, and in an alloy it also counts how the atoms share the space.", "Our own script averages the atoms' charges, and gives any maximum of the density on a bond between two like atoms of a non-metal or metalloid to those atoms.", "Electrons between the atoms, as in an electride, count as an atom's unless the density has a maximum there.", "The values leave out spin–orbit coupling.", "The remaining notes are on the crystal's structure and ground state.", "r²SCAN puts the magnetic metals Cr, Fe and Co too low in energy beside many of their compounds, so one that has been made can seem unstable, most of all where that element is among its competing phases.", "r²SCAN can give a metal moments that are too large, or that the real one lacks, and can choose the wrong order."], "caution": "The crystal's structure or ground state is in some doubt; see the notes after the results.", "values": {"mean_charges_e": {"W": 0.3, "Mn": 0.57, "Co": -0.44}, "mean_basin_volumes_Å3": {"W": 15.4, "Mn": 10.9, "Co": 12.4}}, "structure": {"cell": {"a": 4.22, "c": 2.878}, "sites": [["W", "1a", 0, 0, 0], ["Mn", "1c", 0.5, 0.5, 0], ["Co", "2e", 0, 0.5, 0.5]], "relaxed_in": "r²SCAN", "starting_structure": "a calculated one from the Alexandria database"}, "ground_state": {"method": "r²SCAN", "program": "our DFT code", "energy_above_hull_meV_per_atom": 117, "magnetic_order": "ferromagnetic"}, "notes_on_the_results": {"notes": ["The remaining notes are on the crystal's structure and ground state.", "The crystal's relaxation moved far from the starting structure."]}, "run_times": {"this_property": ["Our DFT code, r²SCAN single point with Bader charges (4 atoms, 3,872 k-points, spin-polarised): 79 s on 4 vCPUs (AMD EPYC)."]}}